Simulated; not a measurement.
{"formula": "NiFeSnO4", "space_group": "Imma", "property": "refractive index and optical absorption", "method": {"name": "r²SCAN+U by independent particles, moved to HSE06's gap, without excitons, local fields, phonons or spin–orbit coupling", "program": "dft", "known_error": "We have no test on magnets, and in our tests on 54 other crystals with direct gaps over 1.2 eV, it missed the refractive index measured below the gap by 3% on average."}, "notes": ["In a magnet one shift for all transitions is crude, and those within an ion's own shell, which colour many such crystals, are missing.", "The onsets share the error of HSE06's gap. In our tests on 44 magnetic insulators of 3d metals, HSE06 missed the measured gap, mostly an edge of absorption, by 0.7 eV on average, and was usually too wide.", "The remaining notes are on the crystal's structure and ground state.", "In our tests on oxides, the gap in r²SCAN with a U missed measured ones by 0.5 eV on average, and was about as often too wide as too narrow.", "r²SCAN+U can choose the wrong magnetic order, or give one to a crystal that really has none."], "caution": "Some of these results are doubtful; see the notes after them.", "structure": {"cell": {"a": 6.05, "b": 6.284, "c": 8.577}, "sites": [["Ni", "4c", 0.25, 0.25, 0.25], ["Fe", "4e", 0, 0.25, 0.6476], ["Sn", "4a", 0, 0, 0], ["O", "8h", 0, 0.0232, 0.2378], ["O", "8i", 0.229, 0.25, 0.0049]], "relaxed_in": "r²SCAN+U (U = 2.4 eV on Ni and 2.5 eV on Fe)", "starting_structure": "a calculated one from the Alexandria database"}, "values": {"refractive_index_at_long_wavelengths": 2.01, "electronic_permittivity": 4.06, "refractive_index_at_589_nm": 2.08, "refractive_index_at_589_nm_by_polarisation": {"along a": 2.04, "along b": 2.09, "along c": 2.1}, "birefringence_at_long_wavelengths": 0.048, "birefringence_at_589_nm": 0.058, "abbe_number": null, "onset_of_direct_absorption_at_1_per_μm_eV": 3.23, "onset_above_band_gap_eV": 1.6, "onset_of_direct_absorption_at_10_per_μm_eV": 4.52, "direct_absorption_at_589_nm_per_μm": 0.013, "efficiency_of_an_ideal_solar_cell_0.5_μm_thick_by_direct_absorption_percent": 1.9}, "ground_state": {"method": "r²SCAN+U", "program": "dft", "energy_above_hull_meV_per_atom": 34, "magnetic_order": "antiferromagnetic"}, "notes_on_the_results": {"notes": ["Every transition is moved up by 0.55 eV, which makes the least direct gap 1.75 eV, as in HSE06. The band gap in HSE06 is 1.63 eV, and without phonons nothing is absorbed between the two.", "The transition across r²SCAN+U's least direct gap is forbidden or nearly so: its Kane energy 2|p|²/m is under 0.01 eV. The first transition at that point whose mean Kane energy is 1 eV or more lies 1.45 eV higher.", "Direct absorption that is under 1 per μm, but can still matter in a thick piece, begins at the least direct gap of 1.75 eV.", "The polarisations' onsets lie close together: their spread, from where one reaches 1 per μm to where all do, is 0.06 eV.", "Up to 9 eV, the mean ε₂, smoothed by 0.1 eV, has peaks of 0.96 at 3.8 eV, 2.7 at 5.6 eV and 3.5 at 7.2 eV.", "Light of 589 nm lies above the direct gap, so the index there is the real part of a complex one, which we haven't tested and which can change fast with the wavelength. The mean index rises by 0.0537 from 656 to 486 nm, for an Abbe number of 20.1, which doesn't count, since the crystal absorbs at or near those wavelengths.", "Sunlight (AM1.5G) offers 24.6 mA/cm² above the band gap of 1.63 eV, of which a film 500 nm thick on a mirror, with no reflection at its front, absorbs 1.6 by direct transitions. With only the radiative loss of a perfect absorber with that gap, a film's efficiency would be 1.9%.", "The remaining notes are on the crystal's structure and ground state.", "The lowest calculated mixture of competing phases rests on the fitted energy of Ni, with which that metal's compounds are usually off by 0.1 eV for each of its atoms, and seldom by over 0.3. Alloys and other metal-rich compounds of Ni are left out in r²SCAN+U, and one of them might lower the mixture."]}, "run_times": {"this_property": ["HSE06 single point with band energies (28 atoms, 24 k-points, bands at 5 k-points, spin-polarised): 63 s on 16 vCPUs (AMD EPYC).", "r²SCAN+U single point with independent-particle optics (28 atoms, 108 k-points, 259 bands, k·p interpolation between the k-points, spin-polarised): 2.7 min on 16 vCPUs (AMD EPYC).", "r²SCAN+U single point with independent-particle optics (28 atoms, 108 k-points, 1 k-point for the optics, 75 empty bands, spin-polarised): 55 s on 16 vCPUs (AMD EPYC).", "Together these used 75 vCPU-minutes."]}}